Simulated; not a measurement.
{"formula": "Ti2Rh3Zn2", "space_group": "C2/m", "property": "electric field gradients and quadrupole couplings", "method": {"name": "r²SCAN", "program": "dft", "known_error": "In our tests on 74 crystals, 83 quadrupole couplings of various elements lay typically 10% from the measured ones, and within 25% four times in five, though small ones can be far off."}, "notes": ["The gradients are for atoms at rest. Vzz is the tensor's principal value of largest size. A coupling is the size of eQVzz/h, for the isotope's tabulated quadrupole moment Q (Stone, IAEA, INDC(NDS)-0833, 2021). A site's number counts its element's sites in the structure's order."], "caution": "Some of these results are doubtful; see the notes after them.", "structure": {"cell": {"a": 7.375, "b": 4.341, "c": 7.036, "beta": 116.12}, "sites": [["Ti", "4i", 0.2676, 0, 0.8443], ["Rh", "2a", 0, 0, 0], ["Rh", "4i", 0.443, 0, 0.2563], ["Zn", "4i", 0.1664, 0, 0.4108]], "relaxed_in": "r²SCAN", "starting_structure": "a calculated one from the Alexandria database"}, "values": {"sites": {"Ti": {"Vzz_1e21_V_per_m2": 2.86, "asymmetry": 0.34, "isotope": "49Ti", "quadrupole_coupling_size_MHz": 17.1, "highest_NQR_line_MHz": 3.62}, "Rh1": {"Vzz_1e21_V_per_m2": -6.48, "asymmetry": 0.18}, "Rh2": {"Vzz_1e21_V_per_m2": 3.52, "asymmetry": 0.36}, "Zn": {"Vzz_1e21_V_per_m2": 4.0, "asymmetry": 0.84, "Vzz_axis": "towards a neighbouring Rh", "isotope": "67Zn", "quadrupole_coupling_size_MHz": 11.8, "highest_NQR_line_MHz": 3.2}}}, "ground_state": {"method": "r²SCAN", "program": "dft", "energy_above_hull_meV_per_atom": 88, "magnetic_order": "none"}, "notes_on_the_results": {"notes": ["At Ti, Rh1 and Rh2, a coarser mesh of k-points may change the gradient by up to a quarter, or by 0.04 × 10²¹ V/m² where it is small.", "Where the asymmetry is near 1, Vzz's sign and axis say little."]}, "run_times": {"this_property": ["r²SCAN single point with electric field gradients, 2 runs (7 atoms): 18 s (2,025 k-points) and 33 s (3,971 k-points) on 16 vCPUs (AMD EPYC)."]}}